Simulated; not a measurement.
{"formula": "Ca2NiZn2", "space_group": "Ibam", "property": "orbital make-up of the electronic states", "method": {"name": "r²SCAN, with Löwdin's projections of the states", "program": "our DFT code", "known_error": "In our tests on 61 crystals, our DFT code and VASP agreed within 0.05 eV on a centre and 1 point on a share nine times in ten, but another choice of orbitals often changes a share by 10 to 60% of itself, and typically moves a centre by 0.1 eV, or by 0.3 for an early metal's d and 0.7 for a metal's p."}, "notes": ["Our DFT code projects the states on free atoms' orbitals, made orthogonal by Löwdin's method, and our own script averages over energy, so counts and shares are approximate.", "A shell's centre is the mean energy of the middle 80% of its filled states, over all its element's atoms, and its marks are the means around their 10% and 90% points. Its count includes its share of the bonds, so a formally empty shell has one too.", "In our tests against measurement (in arXiv:1505.05245 and arXiv:2007.11150), r²SCAN put the d states of Zn and Cd 1.6 to 3.2 eV too high.", "Energies are from the Fermi level, and states are counted down to −12 eV, or −17 for Zn 3d. A shell may have gaps between its marks, so its centre is a mean and needn't be a level. Weight in a distant band can pull a mark far out, and the centre too.", "Densities of states are of both spins, and are converged to about 5%, except beside narrow peaks and in dips. Those at the Fermi level are averaged over about 0.1 eV, so beside a steep edge they take in its tail.", "The empty d shell of Ca is projected on for the shares, and not for the counts.", "The d shell of Ca is wide enough to take in part of the neighbours' states, so its weight at the Fermi level can be too high."], "caution": "Some of these results are doubtful; see the notes after them.", "values": {"filled_shells": {"Ni 3d": {"electrons_per_atom": 9.1, "centre_eV": -1.82, "lower_mark_eV": -2.7, "upper_mark_eV": -1.2}, "Zn 3d": {"electrons_per_atom": 10.0, "centre_eV": -7.32, "lower_mark_eV": -7.4, "upper_mark_eV": -7.2}}, "states_at_the_fermi_level_per_eV_per_atom": 0.4, "mean_states_per_eV_per_atom_in_ranges_from_the_fermi_level": {"−1.5 to 0 eV": 0.66, "−0.3 to 0 eV": 0.37, "0 to 0.3 eV": 0.7, "0 to 1.5 eV": 0.66}, "shares_at_the_fermi_level_percent": {"Ca 3d": 35, "Ni 3d": 17, "the rest": 47}, "states_at_the_fermi_level_per_eV_per_atom_of_its_element": {"Ca 3d": 0.35, "Ni 3d": 0.35, "Zn 3d": 0.004}}, "structure": {"cell": {"a": 6.323, "b": 12.53, "c": 5.978}, "sites": [["Ca", "8j", 0.2041, 0.3579, 0], ["Ni", "4a", 0, 0, 0.25], ["Zn", "8j", 0.2029, 0.1062, 0]], "relaxed_in": "r²SCAN", "starting_structure": "a calculated one from the Alexandria database"}, "ground_state": {"method": "r²SCAN", "program": "our DFT code", "energy_above_hull_meV_per_atom": 67, "magnetic_order": "none"}, "notes_on_the_results": {"notes": ["Within 1.5 eV of the Fermi level the density of states, per eV and atom and averaged over about 0.1 eV, is highest (2.29) at the lower end of that range. Within 1.5 eV of the Fermi level it is lowest (0.35) at −0.10 eV.", "The rest of the states lies in shells that aren't named, such as most elements' outer s, or in no orbital, as between the atoms. At the Fermi level it is so large that the named shells are a poor description. Most metals' empty p shells aren't projected on, so their neighbours' counts and shares take in part of that weight.", "The remaining notes are on the crystal's structure and ground state.", "Another structure of this formula, one from Alexandria in space group C2/m, lies 57 meV per atom below the crystal."]}, "run_times": {"this_property": ["Our DFT code, r²SCAN single point with density of states, 2 runs (10 atoms, 7×7×7 k-mesh, 12×12×12 k-mesh for the density of states): 24 to 50 s each on 16 vCPUs.", "Of these, the runs added for the analysis of the shells (methods run: r²SCAN) used 13 vCPU-minutes.", "Of these, the runs added for the analysis of the Fermi level (methods run: r²SCAN) used 6.4 vCPU-minutes.", "A calculation may also rest on runs that weren't added for it."]}}